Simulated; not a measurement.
{"formula": "Ag5AuZn4", "space_group": "C2/m", "property": "plasma frequency and Fermi velocity", "method": {"name": "r²SCAN", "program": "The DFT code and BoltzTraP2 26.3.1", "known_error": "In our tests on 28 metals, its plasma frequencies missed the measured ones by 13% in the median and were mostly too high, most of all in the magnets Fe and FeSn, at 1.7 and 2.6 times the measured."}, "notes": ["BoltzTraP2 interpolated the bands from 2561 irreducible k-points. The sums over the Fermi surface are at 300 K, without spin–orbit coupling. The plasma frequency is Drude's, unscreened. All electrons are taken to have one mean free path λ, which isn't calculated. Correlations that make electrons heavier are left out."], "structure": {"cell": {"a": 13.986, "b": 2.897, "c": 8.33, "beta": 98.9}, "sites": [["Ag", "2a", 0, 0, 0], ["Ag", "4i", 0.3139, 0, 0.9107], ["Ag", "4i", 0.3479, 0, 0.2678], ["Au", "2c", 0, 0, 0.5], ["Zn", "4i", 0.1845, 0, 0.4155], ["Zn", "4i", 0.458, 0, 0.7389]], "relaxed_in": "r²SCAN", "starting_structure": "a calculated one from the Alexandria database"}, "values": {"plasma_frequency_eV": 6.03, "rms_fermi_velocity_1e5_m_per_s": 9.8, "resistivity_times_mean_free_path_1e-16_ohm_m2": 14.0, "lowest_plasma_frequency_eV": 5.7, "highest_plasma_frequency_eV": 6.33, "resistivity_times_mean_free_path_along_best_axis_1e-16_ohm_m2": 12.0, "resistivity_times_mean_free_path_along_worst_axis_1e-16_ohm_m2": 16.2}, "ground_state": {"method": "r²SCAN", "program": "dft", "energy_above_hull_meV_per_atom": 88, "magnetic_order": "none"}, "notes_on_the_results": {"notes": ["The plasma frequency is 6.33 eV along b, 6.04 at 22° from c and 5.70 at 2° from [101], with a root mean square of 6.03. On their own k-mesh, these sums have 0.24 states per eV and atom at the Fermi level.", "The resistivity times λ is 12.0 × 10⁻¹⁶ Ω m² along b, 14.5 at 18° from c and 16.2 at 18° from the normal to the bc plane, with a harmonic mean of 14.0."]}, "run_times": {"this_property": ["r²SCAN single point with band energies, 10 runs (10 atoms, 300 k-points): from 10 s (bands at 320 k-points) to 77 s (bands at 853 k-points) on 16 vCPUs, summing to 6.2 min.", "BoltzTraP2, band interpolation and Boltzmann transport, 4 runs (10 atoms, 6 bands): from 14 s (138 irreducible k-points) to 40 s (2,561 irreducible k-points) on 4 vCPUs (AMD EPYC), summing to 82 s.", "Together these used 1.8 vCPU-hours."]}}